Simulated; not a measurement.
{"material": "amorphous MgAl₂O₄", "defect": "Nb in place of Al", "method": "These results are calculated by density functional theory, in the hybrid HSE06 unless a key names another functional. The film is modelled by 6 periodic cells, with no surface, which were chosen from 8 for a low energy and a wide gap. First the learned potential PET-MAD-S 1.6 quenched them from the melt at about 60 K/ps, with springs to keep hot anions from pairing. r²SCAN then aged each by keeping whichever of over 100 local disturbances lowered it, and r²SCAN+rVV10 relaxed it to zero stress. Plain r²SCAN then relaxed its atoms once more. Each site is a random Al atom of a cell. The film only relaxes about the defect, and isn't melted or annealed with it, so an impurity that was there during growth may be bonded otherwise. Our plane-wave PAW DFT code relaxed each charge at fixed volume and spin, first in r²SCAN (500 eV) from distorted starts and from the neighbouring charges' structures, and then in HSE06 (450 eV) from the best of those, at the k-point (¼, ¼, ¼), with Γ too for the band edges. Spin–orbit coupling and zero-point motion are left out. Charged cells have Kumagai and Oba's correction, and vertical levels that of Gake et al., both in our own code, with the film's dielectric constants from perturbation theory in r²SCAN, at Γ in one to three of its cells.", "known_error": "In our tests, mostly on vacancies, H and main-group guests in oxides and nitrides, a site's thermodynamic level in HSE06 moved by 0.05 eV in VASP at the same structures (root mean square), by 0.2 in a cell four times as large, and by 0.2 with 60% more starts, which moved a mean of six sites by 0.1. Most hardly moved, and a few by 1 eV or more. Those starts moved HSE06's vertical levels by 0.4 eV, and formation energies in both HSE06 and r²SCAN by 0.2, apart from two sites in Si₃N₄. Where we compared them, HSE06's gaps of such cells lay from about 1.5 eV under measured ones (SiO₂ and AlN) to about 1 over (Nb₂O₅), so whether a level near an edge is in a real film's gap isn't settled.", "check_against_measurements": "In HSE06, eleven vertical levels in amorphous oxides were 0.9 eV from measured absorption, photoemission and detrapping energies (root mean square), which misses our bar of 0.6, though an absorption also has the attraction that these leave out. The error in a change was 1.2 eV, against 2.1 for predicting none. HSE06's thermodynamic levels in two silicate glasses failed against redox potentials in melts: under 80% of pairs were in order, and changes were worse than predicting none. A melt compensates each charge and these cells don't, and the errors follow the defect's charge, by about 1 eV for each unit.", "definitions": "A level is the Fermi level at which two relaxed charges are equal in energy, whatever barrier lies between them. A vertical level keeps the atoms of its first charge, and has no attraction between electron and hole. Each method's edges are its own highest filled and lowest empty levels of the same cell with nothing added. They can be tail states, and they and the film's own traps can lie on the miscoordinated atoms that a fast quench leaves. U is the level at which a charge gains an electron less that at which it loses one. It is given only at sites where every carrier is on or beside the defect, and the spin on the Nb changes in both steps with no bond between anions made or broken, so its mean needn't be the difference of the mean levels. A carrier counts as spread if under about half of it lies in a sphere of 15 atoms' volume. So small a cell can't hold a shallow, hydrogen-like state. A state with no unpaired electron is spin-restricted. Each method has its own state of each charge, which is the lowest that it found, except that one with a spread carrier has to be 0.7 eV lower to count, and one with a carrier trapped elsewhere 0.5 eV. Charges that weren't tried can be lower, as the film itself can trap further carriers. A bond is any contact within 0.45 Å of the covalent radii's sum that no third atom bridges at over 80°. Formation energies have the Fermi level at the method's own valence edge, and exchange atoms with bcc Nb and fcc Al. They leave out what the glass itself gained, where undoing the defect shows a gain. If the Nb held all the change, its formal valence would be the charge plus 3. An atom's spin or share is that in its Voronoi cell.", "charges_tried": ["+2", "+1", "0", "−1"], "site": "3 of 6", "place_angstrom": [1.78, 1.08, 2.44], "bonds_of_the_Al_that_was_there_in_r2scan": "O at 1.79, O at 1.79, O at 1.84, O at 1.87, O at 2.03 Å", "the_host_cells_atoms_by_number_of_bonds_in_r2scan": {"Al": {"4": 21, "5": 7, "6": 2}, "Mg": {"4": 1, "5": 12, "6": 2}, "O": {"2": 1, "3": 33, "4": 24, "5": 2}}, "structure_before_relaxing_made_from_the_r2scan_host": {"lattice_angstrom": [[10.257, -0.256, -0.118], [-0.259, 10.876, 0.151], [-0.118, 0.155, 10.275]], "positions_angstrom": {"Al1": [0.08, 9.85, 8.34], "Al2": [6.68, 8.64, 2.42], "Al3": [3.93, 1.21, 4.32], "Al4": [9.48, 2.02, 6.4], "Al5": [6.28, 7.71, 5.24], "Al6": [9.36, 8.42, 5.81], "Al7": [4.27, 3.64, 5.58], "Al8": [3.64, 8.59, 7.14], "Al9": [1.14, 7.04, 7.9], "Al10": [5.8, 4.53, 0.41], "Al11": [5.27, 0.43, 6.73], "Al12": [1.16, 3.9, 8.46], "Al13": [3.77, 10.62, 1.13], "Al14": [3.07, 3.81, 2.87], "Al15": [6.64, 5.72, 3.09], "Al16": [9.56, 0.28, 4.12], "Al17": [2.87, 5.58, 10.23], "Al18": [6.79, 10.56, 4.98], "Al19": [8.69, 4.76, 9.25], "Al20": [5.14, 2.03, 1.68], "Al21": [5.71, 8.4, 9.66], "Al22": [9.44, 7.4, 2.66], "Al23": [7.99, 2.78, 1.18], "Al24": [7.28, 2.84, 4.12], "Al25": [9.57, 4.56, 3.01], "Al26": [2.18, 1.19, 9.65], "Al27": [8.18, 6.97, 7.84], "Al28": [7.14, -0.04, 0.46], "Al29": [7.73, 10.25, 8.13], "Mg30": [1.93, 0.37, 6.34], "Mg31": [3.72, 7.47, 2.18], "Mg32": [9.62, 1.3, 9.29], "Mg33": [0.47, 7.15, 0.47], "Mg34": [3.81, 6.49, 5.07], "Mg35": [9.17, 4.87, 5.99], "Mg36": [2.66, 8.81, 10.04], "Mg37": [5.04, 6.29, 7.92], "Mg38": [1.63, 9.12, 3.28], "Mg39": [6.68, 3.42, 6.85], "Mg40": [9.62, 10.1, 1.17], "Mg41": [0.87, 3.24, 1.13], "Mg42": [4.36, 3.18, 8.61], "Mg43": [1.13, 6.76, 5.01], "Mg44": [1.37, 3.26, 5.03], "O45": [3.25, 1.27, 1.29], "O46": [4.48, 5.37, 9.58], "O47": [2.63, 7.43, 3.85], "O48": [1.04, 8.44, 9.01], "O49": [4.62, 4.54, 7.04], "O50": [3.19, 4.61, 4.5], "O51": [8.31, 3.09, 5.68], "O52": [8.67, 1.04, 7.57], "O53": [1.17, 0.63, 8.26], "O54": [7.57, 4.23, 0.18], "O55": [0.3, 1.49, 5.36], "O56": [2.46, 2.87, 9.02], "O57": [6.73, 2.59, 2.36], "O58": [9.47, 3.14, 2.0], "O59": [7.78, 7.21, 5.97], "O60": [6.44, 10.02, 9.43], "O61": [7.67, 7.18, 2.67], "O62": [0.44, 3.57, 6.93], "O63": [4.27, 2.52, 3.14], "O64": [5.5, 8.2, 1.16], "O65": [8.5, 9.8, 5.03], "O66": [2.54, 6.92, 0.66], "O67": [5.88, 3.38, 5.03], "O68": [8.71, 8.76, 7.62], "O69": [2.98, 9.26, 1.77], "O70": [1.73, 5.55, 8.79], "O71": [5.24, 2.89, 0.17], "O72": [3.17, 2.18, 5.63], "O73": [6.64, 7.19, 8.77], "O74": [5.64, 0.32, 1.32], "O75": [7.9, 4.92, 7.66], "O76": [9.32, 6.39, 9.23], "O77": [0.14, 8.65, 1.71], "O78": [5.43, 0.59, 4.91], "O79": [5.48, 1.95, 7.55], "O80": [5.45, 5.27, 1.91], "O81": [2.43, 11.02, 3.89], "O82": [-0.14, 8.08, 4.34], "O83": [3.36, -0.14, 9.6], "O84": [0.92, 1.26, 0.61], "O85": [2.45, 7.29, 6.71], "O86": [10.0, 3.5, 9.45], "O87": [0.29, 0.18, 2.87], "O88": [7.74, 9.83, 1.75], "O89": [5.58, 6.46, 4.23], "O90": [3.52, 10.31, 6.87], "O91": [0.55, 9.61, 6.58], "O92": [10.09, 6.56, 6.64], "O93": [2.58, 4.32, 1.26], "O94": [8.13, 1.36, 0.19], "O95": [7.96, 1.1, 4.1], "O96": [-0.27, 6.12, 2.09], "O97": [4.14, 8.21, 8.82], "O98": [6.49, 10.28, 6.78], "O99": [9.13, 10.2, 9.5], "O100": [7.89, 4.6, 3.61], "O101": [4.93, 7.65, 6.36], "O102": [0.27, 4.95, 4.59], "O103": [1.63, 2.76, 3.06], "O104": [6.18, 9.08, 4.08], "Nb105": [1.78, 1.08, 2.44]}}, "gap_in_hse06_ev": 5.14, "gap_in_r2scan_ev": 4.09, "levels": [{"charges": "+2/+1", "above_valence_edge_in_hse06_ev": 3.15, "below_conduction_edge_in_hse06_ev": 1.98, "above_valence_edge_in_r2scan_ev": 2.45}, {"charges": "+1/0", "above_valence_edge_in_hse06_ev": 3.99, "below_conduction_edge_in_hse06_ev": 1.15, "above_valence_edge_in_r2scan_ev": 3.21}, {"charges": "0/−1", "above_valence_edge_in_hse06_ev": 5.23, "below_conduction_edge_in_hse06_ev": -0.09, "above_valence_edge_in_r2scan_ev": 4.35, "notes_on_hse06": ["Here it lies above the conduction edge, so charge −1 is at best metastable."]}], "vertical_levels": [{"from_charge": "+2", "to_charge": "+1", "above_valence_edge_in_hse06_ev": 4.81, "below_conduction_edge_in_hse06_ev": 0.33}, {"from_charge": "+1", "to_charge": "+2", "above_valence_edge_in_hse06_ev": 1.58, "below_conduction_edge_in_hse06_ev": 3.56}, {"from_charge": "+1", "to_charge": "0", "above_valence_edge_in_hse06_ev": 5.44, "below_conduction_edge_in_hse06_ev": -0.3, "notes_on_hse06": ["Here it lies within the conduction band."]}, {"from_charge": "0", "to_charge": "+1", "above_valence_edge_in_hse06_ev": 2.56, "below_conduction_edge_in_hse06_ev": 2.58}, {"from_charge": "−1", "to_charge": "0", "above_valence_edge_in_hse06_ev": 3.58, "below_conduction_edge_in_hse06_ev": 1.56}], "u_by_charge_in_hse06_ev": {"+1": 0.84, "0": 1.24}, "states_in_hse06": [{"charge": "+2", "unpaired_electrons": 0, "lowest_of_the_charges_tried_at_fermi_levels": "below 3.15 eV", "formation_energy_in_r2scan_ev": -1.95, "correction_included_in_hse06_ev": 1.2, "bonds_of_the_added_Nb": "O at 1.80, O at 1.85, O at 1.96, O at 1.99, O at 2.29, O at 2.44, O at 2.54 Å", "unpaired_electrons_tried_in_either_method": [0], "starts": {"HSE06": 1, "r²SCAN": 7}, "largest_force_ev_per_angstrom": 0.008, "relaxed_positions_of_atoms_that_moved_over_0.15_angstrom": {"Al3": [4.27, 1.69, 4.56], "Al7": [4.28, 3.96, 5.66], "Al13": [3.89, 10.5, 1.09], "Al14": [3.67, 4.27, 2.74], "Al17": [2.85, 5.72, 10.29], "Al22": [9.25, 7.34, 2.57], "Mg31": [3.46, 7.85, 2.22], "Mg34": [3.74, 6.73, 5.01], "Mg36": [2.62, 8.79, 9.81], "Mg38": [1.22, 9.01, 3.3], "O45": [3.4, 1.29, 1.11], "O46": [4.51, 5.59, 9.73], "O47": [2.46, 7.53, 3.83], "O49": [4.82, 4.56, 7.17], "O50": [3.35, 4.84, 4.41], "O61": [7.47, 7.15, 2.49], "O63": [4.15, 2.54, 2.99], "O64": [5.24, 8.48, 1.17], "O66": [2.5, 7.1, 0.69], "O67": [5.7, 3.19, 4.96], "O69": [2.75, 9.72, 2.13], "O72": [3.2, 2.55, 5.73], "O80": [5.27, 5.01, 2.08], "O81": [2.62, 11.39, 4.35], "O82": [-0.33, 7.98, 4.27], "O87": [0.48, 0.02, 2.99], "Nb105": [2.13, 1.05, 2.59]}}, {"charge": "+1", "unpaired_electrons": 1, "carriers": "on or beside the defect", "lowest_of_the_charges_tried_at_fermi_levels": "above 3.15 eV and below 3.99 eV", "formation_energy_in_r2scan_ev": 0.5, "correction_included_in_hse06_ev": 0.4, "bonds_of_the_added_Nb": "O at 1.90, O at 2.01, O at 2.03, O at 2.08, O at 2.32, O at 2.39, O at 2.40 Å", "atoms_with_most_spin": [{"atom": "Nb105", "spin": 0.77}], "unpaired_electrons_tried_in_either_method": [1], "starts": {"HSE06": 1, "r²SCAN": 8}, "largest_force_ev_per_angstrom": 0.016, "relaxed_positions_of_atoms_that_moved_over_0.15_angstrom": {"Al3": [4.21, 1.61, 4.59], "Al7": [4.28, 3.94, 5.61], "Al14": [3.18, 3.99, 2.82], "Al22": [9.28, 7.34, 2.59], "Mg31": [3.48, 7.85, 2.21], "Mg34": [3.75, 6.71, 4.98], "Mg36": [2.63, 8.79, 9.8], "Mg38": [1.24, 9.08, 3.32], "O45": [3.41, 1.37, 0.96], "O46": [4.5, 5.53, 9.65], "O47": [2.47, 7.57, 3.83], "O49": [4.85, 4.58, 7.11], "O50": [3.28, 4.82, 4.42], "O61": [7.5, 7.15, 2.52], "O63": [4.12, 2.42, 2.99], "O64": [5.28, 8.44, 1.17], "O66": [2.52, 7.1, 0.68], "O67": [5.69, 3.17, 4.94], "O69": [2.77, 9.76, 2.11], "O72": [3.2, 2.55, 5.75], "O80": [5.31, 5.07, 2.0], "O81": [2.52, 11.37, 4.44], "O82": [-0.31, 8.0, 4.29], "O87": [0.45, 0.02, 3.0], "O103": [1.7, 2.92, 3.07], "Nb105": [2.21, 1.04, 2.57]}}, {"charge": "0", "unpaired_electrons": 2, "carriers": "on or beside the defect", "lowest_of_the_charges_tried_at_fermi_levels": "above 3.99 eV", "formation_energy_in_r2scan_ev": 3.71, "bonds_of_the_added_Nb": "O at 2.08, O at 2.09, O at 2.10, O at 2.13, O at 2.26, O at 2.44, O at 2.47 Å", "atoms_with_most_spin": [{"atom": "Nb105", "spin": 1.49}], "unpaired_electrons_tried_in_either_method": [0, 2], "starts": {"HSE06": 1, "r²SCAN": 10}, "largest_force_ev_per_angstrom": 0.014, "relaxed_positions_of_atoms_that_moved_over_0.15_angstrom": {"Al3": [3.98, 1.27, 4.5], "Al13": [3.86, 10.61, 0.99], "Mg31": [3.54, 7.77, 2.23], "Mg38": [1.41, 9.19, 3.46], "O45": [3.45, 1.38, 0.86], "O63": [4.07, 2.31, 3.02], "O64": [5.36, 8.35, 1.17], "O69": [2.82, 9.64, 1.97], "O71": [5.38, 2.93, 0.09], "O72": [3.19, 2.36, 5.68], "O81": [2.41, 11.01, 4.42], "O83": [3.34, -0.27, 9.52], "O87": [0.34, 0.03, 2.93], "O103": [1.57, 2.9, 3.12], "Nb105": [2.12, 0.96, 2.43]}}, {"charge": "−1", "unpaired_electrons": 3, "carriers": "on or beside the defect", "formation_energy_in_r2scan_ev": 8.06, "correction_included_in_hse06_ev": 0.03, "bonds_of_the_added_Nb": "O at 2.10, O at 2.16, O at 2.17, O at 2.21, O at 2.24, O at 2.42 Å", "atoms_with_most_spin": [{"atom": "Nb105", "spin": 1.99}, {"atom": "Al3", "spin": 0.16, "from_the_added_atom_angstrom": 2.7, "bonds": "O at 1.75, O at 1.78, O at 1.82, O at 1.86 Å"}, {"atom": "O81", "spin": 0.12, "from_the_added_atom_angstrom": 2.2, "bonds": "Al at 1.78, Mg at 2.05, Mg at 2.10, Nb at 2.16 Å"}, {"atom": "O45", "spin": 0.1, "from_the_added_atom_angstrom": 2.2, "bonds": "Al at 1.78, Al at 1.91, Al at 2.04, Nb at 2.17 Å"}], "other_minima": [{"uncorrected_energy_over_this_in_hse06_ev": 0.35, "unpaired_electrons": 1}], "unpaired_electrons_tried_in_either_method": [1, 3], "starts": {"HSE06": 2, "r²SCAN": 11}, "largest_force_ev_per_angstrom": 0.046, "relaxed_positions_of_atoms_that_moved_over_0.15_angstrom": {"Mg30": [1.94, 0.24, 6.21], "Mg31": [3.57, 7.71, 2.23], "Mg38": [1.44, 9.14, 3.53], "O45": [3.48, 1.5, 0.91], "O56": [2.5, 2.87, 8.88], "O69": [2.83, 9.54, 1.87], "O71": [5.45, 2.94, 0.08], "O81": [2.33, 10.81, 4.44], "O84": [0.98, 1.26, 0.46], "O87": [0.2, -0.03, 2.97], "Nb105": [2.05, 0.76, 2.37]}}]}